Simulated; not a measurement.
{"formula": "LaCr4N4", "space_group": "I4/m", "property": "plasma frequency and Fermi velocity", "method": {"name": "r²SCAN", "program": "The DFT code and BoltzTraP2 26.3.1", "known_error": "In our tests on 28 metals, its plasma frequencies missed the measured ones by 13% in the median and were mostly too high, most of all in the magnets Fe and FeSn, at 1.7 and 2.6 times the measured."}, "notes": ["BoltzTraP2 interpolated the bands from 1566 irreducible k-points. The sums over the Fermi surface are at 300 K, without spin–orbit coupling. The plasma frequency is Drude's, unscreened. All electrons are taken to have one mean free path λ, which isn't calculated. Correlations that make electrons heavier are left out.", "These are the figures of the magnetic order that is given, and can change much with that order.", "The remaining notes are on the crystal's structure and ground state.", "r²SCAN can give a metal moments that are too large, or that the real one lacks, and can choose the wrong order.", "r²SCAN puts the magnetic metals Cr, Fe and Co too low in energy beside many of their compounds, so this crystal's energy above the hull may be too high."], "caution": "Some of these results are doubtful; see the notes after them.", "structure": {"cell": {"a": 8.032, "c": 3.122}, "sites": [["La", "2a", 0, 0, 0], ["Cr", "8h", 0.1637, 0.384, 0], ["N", "8h", 0.2636, 0.6094, 0]], "relaxed_in": "r²SCAN", "starting_structure": "a calculated one, made by putting other elements into a structure from the Materials Project or the Crystallography Open Database and relaxing it with the learned potential PET-OMat"}, "values": {"plasma_frequency_eV": 2.59, "rms_fermi_velocity_1e5_m_per_s": 4.0, "resistivity_times_mean_free_path_1e-16_ohm_m2": 29.4, "lowest_plasma_frequency_eV": 0.8, "highest_plasma_frequency_eV": 4.34, "resistivity_times_mean_free_path_along_best_axis_1e-16_ohm_m2": 10.5, "resistivity_times_mean_free_path_along_worst_axis_1e-16_ohm_m2": 286}, "ground_state": {"method": "r²SCAN", "program": "dft", "energy_above_hull_meV_per_atom": 76, "magnetic_order": "antiferromagnetic"}, "notes_on_the_results": {"notes": ["The plasma frequency is 0.80 eV in the ab plane and 4.34 along c, with a root mean square of 2.59. On their own k-mesh, these sums have 0.18 states per eV and atom at the Fermi level.", "The resistivity times λ is 286 × 10⁻¹⁶ Ω m² in the ab plane and 10.5 along c, with a harmonic mean of 29.4.", "Its free electrons move almost only along one direction. Such a metal often opens a gap by a Peierls distortion, which needs a larger cell or less symmetry than the relaxation allows."]}, "run_times": {"this_property": ["r²SCAN single point with band energies, 6 runs (9 atoms, 1,029 k-points, spin-polarised): from 22 s (bands at 214 k-points) to 47 s (bands at 320 k-points) on 16 vCPUs, summing to 3.0 min.", "BoltzTraP2, band interpolation and Boltzmann transport, 3 runs (9 atoms, 6 bands): from 3 s (214 irreducible k-points) to 11 s (1,566 irreducible k-points) on 4 vCPUs (AMD EPYC), summing to 18 s.", "Together these used 49 vCPU-minutes."]}}